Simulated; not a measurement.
{"formula": "BaMnS3", "space_group": "C2/c", "property": "altermagnetism and spin splitting", "method": {"name": "r²SCAN", "program": "dft", "known_error": "Its classing of a given order agreed with a second analysis for all 137 antiferromagnets in our tests, so it is as sure as the calculated order and structure."}, "notes": ["The remaining notes are on the crystal's structure and ground state.", "r²SCAN can choose the wrong magnetic order, or give one to a crystal that really has none."], "caution": "The crystal's structure or ground state is in some doubt; see the notes after the results.", "structure": {"cell": {"a": 6.718, "b": 11.58, "c": 5.799, "beta": 95.71}, "sites": [["Ba", "4e", 0, 0.3317, 0.25], ["Mn", "4a", 0, 0, 0], ["S", "4e", 0, 0.8402, 0.25], ["S", "8f", 0.2393, 0.0787, 0.2778]], "relaxed_in": "r²SCAN", "starting_structure": "a calculated one from the Open Quantum Materials Database"}, "values": {"is_altermagnet": false, "largest_spin_moment_within_a_sphere_μB": 2.91, "best_other_order_less_best_altermagnet_meV_per_magnetic_atom": -7.9}, "ground_state": {"method": "r²SCAN", "program": "dft", "energy_above_hull_meV_per_atom": 0, "magnetic_order": "antiferromagnetic"}, "notes_on_the_results": {"notes": ["In the calculated order, spins are opposed in all of the Mn–Mn pairs at 2.90 Å. The real crystal's pattern can be another.", "It isn't an altermagnet, since a translation takes one spin's atoms to the other's, which makes the two spins' bands the same at every k-point. Of the orders that were searched, the best altermagnet lies 7.9 meV per Mn higher. That compares the best order of each sort on the structure and k-points of the search's rougher runs, and so leaves out what each gains by relaxing. The two oppose about the same shares of the near pairs of spins, so a list of orders by those shares may show them as one.", "The remaining notes are on the crystal's structure and ground state.", "Without a U, the gap in r²SCAN of a compound with moments on an open d shell can be several times too narrow."]}}